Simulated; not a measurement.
{"formula": "Ag2HgGeSe3S", "space_group": "Cm", "property": "Pockels effect", "method": {"name": "r²SCAN perturbation theory for χ⁽²⁾, the Raman tensors and the Born charges, and r²SCAN+rVV10 finite displacements for the vibrations at Γ, in a clamped cell at 0 K and at low optical frequency", "program": "The DFT code, with our own scripts for combining those by Veithen, Gonze and Ghosez's formula", "known_error": "The error of these figures isn't known, since our tests against measurement counted no such run."}, "notes": ["The values leave out spin–orbit coupling.", "The remaining notes are on the crystal's structure and ground state.", "r²SCAN+rVV10 puts Cu's and Ag's filled d levels too high, so such a compound's gap is typically 0.6 to 1.1 eV too narrow, and can close."], "caution": "The crystal's structure or ground state is in some doubt; see the notes after the results.", "values": {"largest_r_pm_per_V": null, "largest_n3r_pm_per_V": null, "largest_n3r_over_the_permittivity_along_the_field_pm_per_V": null}, "structure": {"cell": {"a": 8.222, "b": 8.218, "c": 7.162, "beta": 124.41}, "sites": [["Ag", "4b", 0, 0.2248, 0], ["Hg", "2a", 0.5645, 0, 0.491], ["Ge", "2a", 1.0341, 0, 0.4804], ["Se", "2a", 0.6822, 0, 0.2178], ["Se", "4b", 0.1244, 0.2282, 0.7251], ["S", "2a", 0.1595, 0, 0.2761]], "relaxed_in": "r²SCAN+rVV10", "starting_structure": "a calculated one from the Open Quantum Materials Database"}, "ground_state": {"method": "r²SCAN+rVV10", "program": "dft", "energy_above_hull_meV_per_atom": 24, "magnetic_order": "none"}, "notes_on_the_results": {"notes": ["This run failed a check, so its figures are only in these notes, as calculated, and aren't given as values. In r²SCAN+rVV10 the gap is only 0.30 eV, just under our limit of 0.3 eV, below which a response of third order may be far off. In r²SCAN+rVV10 the least direct gap is only 0.30 eV, under our limit of 0.7 eV, below which a response of third order depends strongly on the gap, and may not be converged. In r²SCAN+rVV10 the least direct gap is only 0.30 eV, just under our limit of 0.3 eV, below which the response to a field may not be converged.", "The electrons' response keeps r²SCAN's own gap, which is about 0.3 eV on its k-mesh, though a mesh can miss the band edges. The cell is clamped, as above its acoustic resonances, so the part that a piezoelectric strain adds is left out.", "r in pm/V, with its electrons' and its ions' parts in brackets, and x along a, y along b and z normal to both: r₁₁ = +17.6 (+8.86, +8.73), r₁₃ = +12.9 (+4.06, +8.86), r₃₁ = +10.3 (+6.90, +3.43), r₅₁ = +9.85 (+3.86, +5.99), r₂₁ = −8.71 (−6.60, −2.11), r₅₃ = +8.70 (+7.18, +1.53), and the other independent entries are smaller.", "The largest coefficient for any polarisation of the light and direction of the field is 31.1 pm/V, for light polarised at θ = 55° from z and φ = 0° from x, and a field at θ = 52° from z and φ = 0° from x. The clamped permittivity along that field is 15.7.", "Of that coefficient, taken as positive, the electrons give +16.2 pm/V and the ions +14.9. The ions' largest parts come from the vibrations at 27 cm⁻¹ (+12.7 pm/V, with its kinetic energy 54% on Hg, 29% on Ag and 14% on Se) and 41 cm⁻¹ (+1.97 pm/V, with 54% on Hg, 16% on Se, 15% on Ag and 13% on Ge).", "The electrons' refractive index n at low frequency is 3.003 for light polarised at θ = 71° from z and φ = 180° from x; 3.086 at θ = 19° from z and φ = 0° from x; 3.303 along b (x lies along a, and z is normal to a and b). A field E changes the refractive index n by −n³rE/2.", "The product n³r reaches 889 pm/V, for about the same light and field as r.", "The ratio of n³r to the clamped permittivity along the field reaches 57.5 pm/V, for light polarised at θ = 52° from z and φ = 0° from x, and a field at θ = 39° from z and φ = 0° from x. There n is 3.061, the clamped permittivity is 15.1, and r is 30.3 pm/V, of which the electrons give +16.3 pm/V and the ions +14.0. The ions' largest parts come from the vibrations at 27 cm⁻¹ (+11.9 pm/V, with its kinetic energy 54% on Hg, 29% on Ag and 14% on Se) and 41 cm⁻¹ (+2.01 pm/V, with 54% on Hg, 16% on Se, 15% on Ag and 13% on Ge).", "The remaining notes are on the crystal's structure and ground state.", "The crystal's relaxation moved far from the starting structure."]}, "run_times": {"this_property": ["r²SCAN DFPT Raman tensors and χ⁽²⁾ with their ground state (8 atoms, 4×4×4 k-mesh, 384-point k-mesh for the density and further k-points of its own for the field's response): 23 min on 16 vCPUs (AMD EPYC).", "r²SCAN+rVV10 finite-difference Γ-point phonons with their ground state, 2 runs (8 atoms): 3.0 min (200 k-points) and 16 min (800 k-points) on 16 vCPUs (AMD EPYC).", "r²SCAN DFPT permittivity and Born charges with their ground state (8 atoms, 200 k-points, further k-points of its own for the field's response): 8 s on one H100 GPU.", "Together these used 11 vCPU-hours and 8 s of an H100."]}}